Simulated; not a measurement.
{"step": "SiH2Br* → SiHBr* + H*", "face": "tetragonal MoSi₂(112)", "about": "Part of a network of reactions for the thermal atomic layer deposition of MoSi2 on itself. The slab was cut from the crystal at rev-vdW-DF2's lattice (a = 3.215, c = 7.867 Å), and is 8.3 Å thick, with its lowest 57% of atoms held and Si outermost. In rev-vdW-DF2 it had the lowest surface energy of 19 endings of 9 low-index faces that aren't polar, each in its smallest cell, at chemical potentials midway between those of the film's equilibria with its two neighbouring solids. In rev-vdW-DF2's tests of this slab with Cl, CO and an adatom, a finer k-mesh than the energies' moved an energy of adsorption by up to 0.02 eV (1.8%), a wider cell (where the site was the same) by 0.03 eV (2.3%), and more held layers by 0.09 eV (7.4%), where the percentages are of those energies' mean size. Its outer atoms shift off their symmetric places, in patterns that lie within 0.02 eV a cell of one another. The film is taken to be this form of the crystal, though it may grow in another, or be amorphous.", "method": "Plane-wave PAW DFT in our DFT code. rev-vdW-DF2 made the structures and vibrations, from starts that learned potentials proposed, and r²SCAN+rVV10, optB88-vdW and RPBE are single points on those structures. optB88-vdW is close kin to rev-vdW-DF2, so their agreement shows little, and RPBE has no dispersion, so it binds large fragments too weakly. A star marks what is adsorbed. Each fragment is alone in its cell on a clean face, where a film that grows is crowded and rough. Energies are electronic, with no zero-point energy unless they say so. The slab is Mo24Si60, with its lowest 48 atoms held, in a cell of 1.24 nm² by 25 Å, with a dipole correction. Its k-mesh is 2×2 shifted for structures and 3×3 for energies, which are extrapolated from a Gaussian smearing of 0.2 eV. Each energy had a search for lower electronic states. rev-vdW-DF2's also tested for a magnet, and the other methods have spin only where it found one. Wavenumbers are with the slab held still, so by the reduced mass the stretch of a bond to one of its atoms is too low, by up to about half where that atom is much the lighter. Reactants and products are each at their lowest found, and apart, from runs that aren't among those timed here. Atoms count as bonded within 1.22 times the sum of their covalent radii plus 0.1 Å, and hollows of different stacking aren't told apart.", "search": "The learned potential PET-MAD began 18 scans and 40 guesses with the bonds half made, and refined the lowest, which it also tried at 24 other places. Another learned potential climbed from 32 copies of the lowest tops. DFT tried 4 of the lowest paths, and a lower one may exist. Moves between sites and conformers are taken to be faster than the step. One calculator jumped between all these structures, which is the likely cause of any warning on its trajectory's energy.", "known_errors": ["Against 15 barriers of small molecules on Ru, Rh, Ir and NiAl, derived from measurements (three are those of functionals that match molecular beams, one of them RPBE), the mean absolute error was 0.41 eV (46% of the mean size) in rev-vdW-DF2, 0.50 (55%) in r²SCAN+rVV10, 0.35 (39%) in optB88-vdW and 0.16 (18%) in RPBE. On average rev-vdW-DF2 put the 7 from the gas 0.56 eV (77%) too low, the 5 splittings on the surface 0.29 eV (31%) too low and the 3 recombinations 0.28 eV (22%) too high. In rev-vdW-DF2, 29 differences between them of over 0.2 eV (0.87 on average) were 58% off, and 86% had the right sign. So rev-vdW-DF2 missed our pass mark (0.2 eV and 25%, with differences under 50% off and 85% right in sign). RPBE met it. Trends between faces are barely tested. No measured case had a halogen, a precursor or a large ligand, or was on Mo or a silicide.", "A random 162 steps were searched again on PET-MAD alone, about three times as hard and from another seed. In rev-vdW-DF2 its top was over 0.1 eV lower (about 14% of a typical barrier) in 24, and that much higher in 11. Only 10 of the lower ones were converged saddles that lead to the products, and those were at most 0.5 eV lower.", "As a test of the program alone, VASP made r²SCAN+rVV10 single points on the same structures for 1099 steps of smaller fragments without spin. Its barriers differed from our DFT code's by a mean 0.004 eV (0.6% of their mean size), and by at most 0.03."], "outcome": "The top is a saddle that was converged on DFT's forces, with a negative curvature along its mode. DFT relaxations from its two sides gave the structures before and after it. Those could stop at 0.05 eV/Å, so either may be a shelf and no true minimum.", "top_above_the_reactants_eV": {"rev-vdW-DF2": 0.63, "r²SCAN+rVV10": 0.64, "optB88-vdW": 0.75, "RPBE": 0.8, "range": "0.17 eV, 24% of their mean size (0.12 eV without RPBE)"}, "reaction_energy_eV": {"rev-vdW-DF2": -0.36, "r²SCAN+rVV10": -0.45, "optB88-vdW": -0.28, "RPBE": -0.24, "range": "0.21 eV, 63% of their mean size (0.17 eV without RPBE)", "signs": "agree"}, "rates": {"about": "By transition-state theory, at kT/h over the highest in free energy of the top and the two sides, with no tunnelling, diffusion or count of equivalent paths. Where two fragments meet, a constant is per site, and is to be multiplied by both coverages. The adsorbate's atoms vibrate harmonically on a rigid slab, with imaginary modes and those under 50 cm⁻¹ raised to that, which understates the entropy of what is loosely bound.", "°C": [200, 300, 400], "forward": {"rev-vdW-DF2_zero_point_change_to_the_top_eV": -0.06, "rev-vdW-DF2_prefactor_over_the_top_at_300_°C_per_s": "1.9e+12", "log10_rate_constant_per_s": {"rev-vdW-DF2": [6.2, 7.3, 8.1], "r²SCAN+rVV10": [6.1, 7.2, 8.0], "optB88-vdW": [4.9, 6.2, 7.2], "RPBE": [4.4, 5.8, 6.8], "range": [1.8, 1.5, 1.3], "range_without_RPBE": [1.3, 1.1, 0.9]}}, "backward": {"rev-vdW-DF2_zero_point_change_to_the_top_eV": -0.04, "rev-vdW-DF2_prefactor_over_the_top_at_300_°C_per_s": "6.5e+12", "log10_rate_constant_per_s": {"rev-vdW-DF2": [2.8, 4.6, 5.8], "r²SCAN+rVV10": [1.6, 3.6, 5.0], "optB88-vdW": [2.3, 4.2, 5.5], "RPBE": [2.3, 4.1, 5.4], "range": [1.2, 1.0, 0.8], "range_without_RPBE": [1.2, 1.0, 0.8]}}}, "in_rev-vdW-DF2": {"apart": {"SiH2Br*": "Si to 1 Si", "H*": "H to 1 Si", "SiHBr*": "Si to 1 Mo and 1 Si"}, "along_the_path": {"before": {"eV_against_the_top_on_the_structures_mesh": -0.1, "parting_Si1–H2_Å": 1.6, "bonded": "Si to 1 Mo and 1 Si; H to 1 Mo"}, "top": {"eV_against_the_top_on_the_structures_mesh": 0.0, "parting_Si1–H2_Å": 1.78, "bonded": "Si to 1 Mo and 1 Si; H to 1 Mo"}, "after": {"eV_against_the_top_on_the_structures_mesh": -0.24, "parting_Si1–H2_Å": 2.48, "bonded": "Si to 1 Mo and 2 Si; H to 1 Mo and 1 Si"}}, "at_the_top": {"bonds_to_the_slab_Å": {"Si1–Si(s)": [2.25], "Si1–Mo(s)": [2.67], "H2–Mo(s)": [1.8]}, "own_bonds_Å": {"Si1–H2": 1.78, "Si1–H3": 1.49, "Si1–Br4": 2.26}, "bader_charge_e": -0.23, "bader_charges_e": {"Si1": 1.46, "H2": -0.43, "H3": -0.62, "Br4": -0.65}, "work_function_eV": {"clean": 4.58, "with_it": 4.71}, "d_band_centre_of_the_bonded_atoms_when_clean_eV": -0.28, "largest_move_of_a_slab_atom_Å": 0.48, "wavenumbers_cm-1": "323i 19 47 99 258 296 416 501 704 754 1589 2120", "structure_Å": "Si1 0.00 0.00 1.47; H2 0.19 1.51 0.55; H3 1.08 -0.83 2.09; Br4 -0.68 1.44 3.08; Mo(s) 0.32 0.73 -1.07; Si(s) -1.56 -0.82 0.08"}}, "run_times": ["a search for a fragment's poses with the learned potential PET-MAD (88 atoms): 211 s on 16 vCPUs (AMD EPYC).", "a search for a step's saddles with the learned potential PET-MAD (88 atoms): 1,783 s on 16 vCPUs (AMD EPYC).", "rev-vdW-DF2 search for a saddle and its ends in our DFT code, with the learned potential PET-MAD choosing the steps, 2 runs (88 atoms): 282 to 844 s each on 16 vCPUs (AMD EPYC).", "rev-vdW-DF2 relaxation of a slab in our DFT code (84 atoms): 23 s on 16 vCPUs (AMD EPYC).", "rev-vdW-DF2 single point on a slab in our DFT code, with a search for lower electronic states, 3 runs (84 to 88 atoms): 16 to 266 s each on 16 vCPUs (AMD EPYC).", "r²SCAN+rVV10 single point on a slab in our DFT code, with a search for lower electronic states, 2 runs (84 to 88 atoms): 92 to 162 s each on 16 vCPUs (AMD EPYC).", "optB88-vdW single point on a slab in our DFT code, with a search for lower electronic states, 2 runs (84 to 88 atoms): 29 to 55 s each on 16 vCPUs (AMD EPYC).", "RPBE single point on a slab in our DFT code, with a search for lower electronic states, 2 runs (84 to 88 atoms): 41 to 42 s each on 16 vCPUs (AMD EPYC).", "searches for saddles and their ends with a learned potential, and not DFT (88 atoms): 14 s on one shared H100.", "rev-vdW-DF2 force constants of an adsorbate by finite differences in our DFT code (88 atoms): 248 s on 16 vCPUs (AMD EPYC)."]}